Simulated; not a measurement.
{"formula": "Rb3TeF7", "space_group": "P4/mbm", "property": "orbital make-up of the electronic states", "method": {"name": "r²SCAN, with Löwdin's projections of the states", "program": "our DFT code", "known_error": "In our tests on 61 crystals, our DFT code and VASP agreed within 0.05 eV on a centre and 1 point on a share nine times in ten, but another choice of orbitals often changes a share by 10 to 60% of itself, and typically moves a centre by 0.1 eV, or by 0.3 for an early metal's d and 0.7 for a metal's p."}, "notes": ["Our DFT code projects the states on free atoms' orbitals, made orthogonal by Löwdin's method, and our own script averages over energy, so counts and shares are approximate.", "A shell's centre is the mean energy of the middle 80% of its filled states, over all its element's atoms, and its marks are the means around their 10% and 90% points. Its count includes its share of the bonds, so a formally empty shell has one too.", "What a shell has below the lowest energy that is counted, as in the 2s bands of N, O and F, is left out, so its count can be short.", "Energies are from the valence-band top, and states are counted down to −12 eV, or −17 for Rb 4p and Te 5s. A shell may have gaps between its marks, so its centre is a mean and needn't be a level. Weight in a distant band can pull a mark far out, and the centre too.", "The shares of the highest filled and the lowest empty state are means over any states that are degenerate with them. Those within 0.3 eV can differ, since a flatter band nearby can outweigh that state.", "The rest of the states lies in shells that aren't named, such as most elements' outer s, or in no orbital, as between the atoms. Most metals' empty p shells aren't projected on, so their neighbours' counts and shares take in part of that weight.", "These states are calculated without spin–orbit coupling, which would split Rb 4p and Te 5p.", "The remaining notes are on the crystal's structure and ground state.", "The gap of a halide in r²SCAN is typically 25 to 35% too narrow, by our tests.", "With spin–orbit coupling a gap in r²SCAN is usually too narrow, so it needn't be nearer the real one than the gap without."], "values": {"filled_shells": {"Rb 4p": {"electrons_per_atom": 6.0, "centre_eV": -8.89, "lower_mark_eV": -9.4, "upper_mark_eV": -8.5}, "Te 5s": {"electrons_per_atom": 1.8, "centre_eV": -8.01, "lower_mark_eV": -11.2, "upper_mark_eV": -0.1}, "Te 5p": {"electrons_per_atom": 1.4, "centre_eV": -6.07, "lower_mark_eV": -6.3, "upper_mark_eV": -5.9}, "F 2p": {"electrons_per_atom": 5.7, "centre_eV": -3.45, "lower_mark_eV": -5.6, "upper_mark_eV": -0.7}}, "shares_within_0.3_eV_of_the_valence_band_top_percent": {"F 2p": 68, "Te 5s": 28, "the rest": 4}, "shares_within_0.3_eV_of_the_conduction_band_bottom_percent": {"Te 5p": 64, "F 2p": 24, "the rest": 12}, "shares_of_the_highest_filled_state_percent": {"F 2p": 68, "Te 5s": 31, "the rest": 1}, "shares_of_the_lowest_empty_state_percent": {"Te 5p": 61, "F 2p": 22, "the rest": 17}}, "structure": {"cell": {"a": 8.278, "c": 6.222}, "sites": [["Rb", "2a", 0, 0, 0], ["Rb", "4h", 0.189, 0.689, 0.5], ["Te", "2d", 0, 0.5, 0], ["F", "2b", 0, 0, 0.5], ["F", "4g", 0.1773, 0.6773, 0], ["F", "8k", 0.382, 0.882, 0.2483]], "relaxed_in": "r²SCAN", "starting_structure": "a calculated one from the Alexandria database"}, "ground_state": {"method": "r²SCAN", "program": "our DFT code", "energy_above_hull_meV_per_atom": 57, "magnetic_order": "none"}, "notes_on_the_results": {"notes": ["The highest energy at which Rb 4p holds most of the states is −8.44 eV, and the next band begins 2.15 eV above that."]}, "run_times": {"this_property": ["Our DFT code, r²SCAN single point with density of states (22 atoms, 36 k-points, 441-point k-mesh for the density of states): 39 s on 16 vCPUs (Intel Xeon)."]}}